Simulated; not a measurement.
{"formula": "Rb2WBr4F2", "space_group": "C2/m", "property": "orbital make-up of the electronic states", "method": {"name": "r²SCAN+U+rVV10 (U = 3 eV on W), with Löwdin's projections of the states", "program": "our DFT code", "known_error": "In our tests on eleven compounds of Cr to Ni, VASP's U, which acts on other orbitals than our DFT code's, gave the d states 1 to 9 points more of the valence edge, in one made the lowest empty state another band's, and moved the d states' centre up by up to 0.4 eV and the anion's p down by up to 0.6 in the five where those were compared, while another choice of orbitals often changes a share by 10 to 60% of itself."}, "notes": ["Our DFT code projects the states on free atoms' orbitals, made orthogonal by Löwdin's method, and our own script averages over energy, so counts and shares are approximate.", "A shell's centre is the mean energy of the middle 80% of its filled states, over all its element's atoms, and its marks are the means around their 10% and 90% points. Its count includes its share of the bonds, so a formally empty shell has one too.", "What a shell has below the lowest energy that is counted, as in the 2s bands of N, O and F, is left out, so its count can be short.", "Energies are from the valence-band top, and states are counted down to −12 eV, or −17 for Rb 4p. A shell may have gaps between its marks, so its centre is a mean and needn't be a level. Weight in a distant band can pull a mark far out, and the centre too.", "The U lowers the filled states of the shell that it acts on and raises the empty ones, so these figures depend on its size.", "The shares of the highest filled and the lowest empty state are means over any states that are degenerate with them. Those within 0.3 eV can differ, since a flatter band nearby can outweigh that state.", "The rest of the states lies in shells that aren't named, such as most elements' outer s, or in no orbital, as between the atoms. Most metals' empty p shells aren't projected on, so their neighbours' counts and shares take in part of that weight.", "These states are calculated without spin–orbit coupling, which would split Br 4p, Rb 4p and W 5d.", "The remaining notes are on the crystal's structure and ground state.", "The magnetic orders were compared without spin–orbit coupling, which is strong on W, and can change which is lowest.", "r²SCAN+U+rVV10 can choose the wrong magnetic order, or give one to a crystal that really has none."], "caution": "The crystal's structure or ground state is in some doubt; see the notes after the results.", "values": {"filled_shells": {"Rb 4p": {"electrons_per_atom": 6.0, "centre_eV": -10.12, "lower_mark_eV": -10.2, "upper_mark_eV": -10.1}, "W 5d": {"electrons_per_atom": 3.7, "centre_eV": -3.62, "lower_mark_eV": -6.1, "upper_mark_eV": -0.3}, "Br 4p": {"electrons_per_atom": 5.5, "centre_eV": -2.36, "lower_mark_eV": -4.3, "upper_mark_eV": -1.2}, "F 2p": {"electrons_per_atom": 5.6, "centre_eV": -4.9, "lower_mark_eV": -6.4, "upper_mark_eV": -3.3}}, "shares_within_0.3_eV_of_the_valence_band_top_percent": {"W 5d": 47, "Br 4p": 34, "F 2p": 16, "the rest": 2}, "shares_within_0.3_eV_of_the_conduction_band_bottom_percent": {"W 5d": 76, "F 2p": 13, "Br 4p": 9, "the rest": 3}, "shares_of_the_highest_filled_state_percent": {"W 5d": 43, "Br 4p": 41, "F 2p": 14, "the rest": 2}, "shares_of_the_lowest_empty_state_percent": {"W 5d": 77, "F 2p": 13, "Br 4p": 7, "the rest": 3}}, "structure": {"cell": {"a": 11.61, "b": 7.417, "c": 5.847, "beta": 102.91}, "sites": [["Rb", "4i", 0.3296, 0, 0.6693], ["W", "2a", 0, 0, 0], ["Br", "8j", 0.0982, 0.2474, 0.8023], ["F", "4i", 0.1364, 0, 0.2624]], "relaxed_in": "r²SCAN+U+rVV10 (U = 3 eV on W)", "starting_structure": "a calculated one from the Alexandria database"}, "ground_state": {"method": "r²SCAN+U+rVV10", "program": "our DFT code", "energy_above_hull_meV_per_atom": 22, "magnetic_order": "antiferromagnetic"}, "notes_on_the_results": {"notes": ["The highest energy at which Rb 4p holds most of the states is −10.05 eV, and the next band begins 3.40 eV above that.", "The remaining notes are on the crystal's structure and ground state.", "The electrons with a U may settle in several states, and this is the lowest that a search found in this cell.", "The gap in r²SCAN+U+rVV10 may be too narrow, but a U on Mo or W can also open a gap in a crystal that is really a metal."]}, "run_times": {"this_property": ["Our DFT code, r²SCAN+U+rVV10 single point with density of states (18 atoms, 48 k-points, 441-point k-mesh for the density of states, spin-polarised): 2.1 min on 16 vCPUs (Intel Xeon)."]}}